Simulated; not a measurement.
{"formula": "Li2TlBi", "space_group": "Fm-3m", "property": "Bader charges", "method": {"name": "r²SCAN, with Bader's analysis of the density", "program": "our DFT code", "known_error": "In our tests on over 100 crystals, our DFT code's and VASP's mean charges of an element differed by 0.01 e in the median, and by about 0.3 e at most, in perchlorates, where our DFT code's match a calculation with all the electrons."}, "notes": ["A Bader charge is not an oxidation state: in a salt it's usually smaller, and in an alloy it also counts how the atoms share the space.", "Our own script averages the atoms' charges, and gives any maximum of the density on a bond between two like atoms of a non-metal or metalloid to those atoms.", "The values leave out spin–orbit coupling.", "The remaining notes are on the crystal's structure and ground state.", "The ground state's two gaps alone don't show whether spin–orbit coupling has inverted the bands.", "Without spin–orbit coupling, the gap in r²SCAN of a compound of Pb, Bi or Po can be far wider than the real one, as it is in PbTe and Bi₂Te₃."], "structure": {"cell": {"a": 7.154}, "sites": [["Li", "8c", 0.25, 0.25, 0.25], ["Tl", "4a", 0, 0, 0], ["Bi", "4b", 0.5, 0.5, 0.5]], "relaxed_in": "r²SCAN", "starting_structure": "a calculated one from the Materials Project"}, "values": {"mean_charges_e": {"Li": 0.88, "Tl": -0.31, "Bi": -1.44}, "mean_basin_volumes_Å3": {"Li": 4.1, "Tl": 34.6, "Bi": 48.6}}, "ground_state": {"method": "r²SCAN", "program": "our DFT code", "energy_above_hull_meV_per_atom": 12, "magnetic_order": "none"}, "run_times": {"this_property": ["Our DFT code, r²SCAN single point with Bader charges (4 atoms, 432 k-points): 3 s on 4 vCPUs (Intel Xeon)."]}}